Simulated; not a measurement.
{"series": "Ga in place of Zn at the dislocations of ZnS", "what_changes": "the dislocation", "about": "These values are gathered from the members' own records, and the series may have further members that aren't given here. A pair of members is compared in the methods that have both. The methods disagree on it if two put it in opposite orders, each by more than any stated margin, and it's otherwise too close to tell if one is within that margin. Signs are counted likewise. A percentage is null where the mean size is within the margin. Agreement between methods doesn't show that they're right.", "quantities": [{"quantity": "the binding energy at the best place found, with the Fermi level at mid-gap unless a note says otherwise, in eV (positive for attraction)", "methods_and_checks": ["Plane-wave PAW DFT, on periodic arrays of dislocations 1 to 4 nm apart. r²SCAN relaxed the structures, and the other methods are single points. This kind of calculation missed its small check against measurements. In Si, r²SCAN binds neutral O 44% and neutral B 90% more strongly than measured, and neutral Au 53% more weakly, though measurements average over sites. A weaker check of sites, mostly against images of nitride alloys, passed with 9 of 10: in eight cases in GaN, AlN and diamond (four from one experiment) r²SCAN puts the solute on the observed side of the core, as its size alone would, and in GaN it picks the dislocation that gathers more Al, but not the one that gathers more Mg. Binding energies in other hosts, and the charge levels, are unchecked."], "members": [{"member": "30° Shockley partial (S core)", "note": "Its charge is +1 at the core and +1 in the perfect crystal. Its record lists doubts."}, {"member": "30° Shockley partial (Zn core)", "note": "Its charge is −1 at the core and +1 in the perfect crystal. Its record lists doubts.", "HSE06": -0.01}, {"member": "perfect screw dislocation (shuffle set)", "note": "Its charge is +1 at the core and +1 in the perfect crystal.", "r²SCAN": 0.09, "HSE06": 0.05, "dielectric-dependent r²SCAN hybrid": 0.08}]}]}